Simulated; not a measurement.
{"material": "amorphous Si₅₆Al₄₄ oxynitride with 47% N", "family": "silicate glasses and oxynitrides", "design": {"base": "Si", "second": "Al", "second_percent": 44, "third": null, "third_percent": 0, "fourth": null, "fourth_percent": 0, "nitrogen": 47}, "nominal_atomic_percent": {"Al": 18.02, "N": 27.75, "O": 31.29, "Si": 22.94}, "method": "One cell of this glass, which learned potentials quenched from the melt and DFT then relaxed. One cell's values scatter about the glass's. Springs kept the hot anions from pairing. So fast a quench leaves more disorder than a real glass has, and the composition may really crystallise or unmix. VASP then calculated the cells in r²SCAN+rVV10 at one k-point, without spin. A cell counts as relaxed if no force is over 0.15 eV/Å. A learned potential proposes how the ions follow a strain or a field, and directions in which it slides are pinned. That can leave one cell's modulus a fifth too high. The moduli are Voigt's averages, an upper bound. Neighbours are counted within 1.32 times the cation's usual distance to its three nearest anions, and their means are over the cations. The mean bond length averages each kind of bond's median. The formation energy is from the elements' crystals and molecules, whose runs had their own cutoff and k-meshes, with no correction. The electrons' responses are plain r²SCAN's. The spectrum is of independent electrons on a finer mesh, with the empty bands raised by HSE06's shift. Tauc's line is fitted where α is 30,000 to 200,000 per cm, and no gap is given where it ends well below the cells' lowest transitions. The index is at 633 nm, from ε∞ in a finite field, with that spectrum's dispersion.", "check_against_measurements": {"summary": "Against measurements on dense films and bulk glasses of oxides and oxynitrides, this method's mean error, and its root-mean-square error in a change, were: density 1% low and 5% (45 cases); Young's modulus 18% low and 21% (29 cases); index 1% high and 3% (34 cases); dielectric constant κ 3% low and 37% (76 cases); Tauc gap 13% low and 23% (31 cases, and 1 with no value). Over amorphous materials of all sorts, they were 1% high and 2% for 50 bond lengths, and 1% high and 13% for 53 coordination numbers. No formation energy or thermal conductivity was compared.", "properties": {"density": {"bar": "met", "least_change_taken_as_resolved": "12%"}, "Young's modulus": {"bar": "missed, with an error in a change of 21% (23% among films), against a bar of 11% and 64% for predicting no change", "least_change_taken_as_resolved": "26%"}, "refractive index": {"bar": "missed, with an error in a change of 4.1% among films, against a bar of 3.5% and 19% for predicting no change", "least_change_taken_as_resolved": "7%"}, "dielectric constant κ": {"bar": "missed, with an error in a change of 37% (45% among films), against a bar of 15% and 90% for predicting no change", "least_change_taken_as_resolved": "57%"}, "Tauc gap": {"bar": "missed, with an error in a change of 23%, against a bar of 9% and 39% for predicting no change", "least_change_taken_as_resolved": "26%"}, "mean bond length": {"bar": "missed, with an error in a change of 2.7% among films, against a bar of 2% and 22% for predicting no change", "least_change_taken_as_resolved": "4%"}, "mean coordination number": {"bar": "missed, with an error in a change of 13% (15% among films), against a bar of 10% and 69% for predicting no change", "least_change_taken_as_resolved": "17%"}}}, "atoms_in_the_cell": {"Al": 18, "N": 28, "O": 33, "Si": 24}, "density_g_per_cm3": 2.942, "youngs_modulus_gpa": 159.242, "mean_coordination": 4.19, "mean_bond_length_angstrom": 1.765, "formation_energy_ev_per_atom": -2.108, "bulk_modulus_gpa": 101.738, "shear_modulus_gpa": 64.255, "failures": [], "structure_from_the_learned_potential": {"cubic_cell_side_angstrom": 10.567, "positions_angstrom": {"Al": [[5.581, 8.408, 9.465], [1.264, 2.235, 10.177], [5.726, 0.546, 4.026], [6.668, 7.129, 3.526], [1.929, 1.766, 7.162], [3.923, 5.368, 4.091], [7.719, 1.856, 6.103], [9.853, 10.541, 0.407], [6.325, 7.267, 6.623], [0.889, 5.218, 10.181], [2.14, 9.957, 9.437], [4.65, 3.248, 5.725], [2.611, 4.863, 7.303], [4.556, 0.037, 1.073], [9.557, 6.1, 4.351], [1.505, 3.967, 4.723], [10.328, 3.744, 7.652], [4.787, 8.483, 4.798]], "N": [[7.904, 0.073, 6.693], [6.959, 5.512, 6.533], [7.731, 5.279, 0.769], [5.233, 10.319, 5.721], [7.241, 7.948, 2.027], [2.428, 3.598, 0.099], [6.412, 8.581, 7.857], [2.136, 0.541, 5.781], [6.181, 2.875, 6.882], [1.595, 5.686, 1.369], [8.334, 3.015, 2.305], [5.719, 10.265, 2.478], [7.836, 5.79, 3.904], [8.584, 2.816, 7.53], [2.341, 9.147, 7.748], [10.389, 6.445, 6.027], [1.944, 6.023, 4.148], [0.359, 6.665, 9.153], [9.373, 8.296, 8.081], [1.79, 2.815, 3.042], [8.415, 0.028, 1.618], [4.36, 1.826, 4.361], [0.498, 9.458, 10.197], [1.362, 8.61, 5.145], [3.799, 1.963, 6.994], [9.878, 1.659, 3.658], [3.151, 4.328, 5.605], [3.809, 4.174, 2.647]], "O": [[1.248, 4.45, 8.385], [0.009, 10.424, 7.009], [9.053, 7.829, 0.181], [8.095, 3.413, 5.026], [2.299, 6.626, 6.934], [4.437, 7.611, 6.345], [10.178, 4.198, 0.405], [10.317, 4.387, 4.129], [1.943, 1.166, 8.918], [1.904, 8.172, 2.455], [4.859, 6.888, 3.758], [1.364, 0.022, 3.052], [8.971, 0.368, 9.162], [5.557, 4.349, 4.574], [3.804, 1.517, 1.685], [6.586, 8.092, 5.033], [10.444, 2.498, 9.072], [4.923, 4.815, 0.224], [9.143, 5.16, 7.917], [6.489, 6.967, 10.198], [3.52, 9.917, 10.47], [6.707, 4.503, 8.982], [7.381, 1.163, 4.13], [6.138, 9.606, 0.12], [3.859, 4.648, 8.449], [0.838, 3.036, 6.338], [4.103, 7.527, 8.972], [0.417, 1.372, 1.026], [3.582, 9.472, 3.979], [4.769, 2.504, 9.521], [5.761, 0.523, 8.287], [10.246, 6.941, 3.013], [8.146, 2.653, 10.319]], "Si": [[3.798, 0.779, 5.686], [5.151, 1.992, 8.025], [8.666, 3.829, 0.826], [3.593, 2.49, 2.951], [10.24, 8.116, 9.636], [7.831, 7.002, 0.789], [0.745, 1.462, 2.739], [6.955, 9.576, 1.587], [1.413, 9.745, 6.436], [1.24, 6.705, 2.665], [1.365, 6.941, 5.508], [8.391, 1.27, 2.783], [9.93, 6.643, 7.699], [6.334, 10.074, 7.112], [2.03, 9.242, 3.652], [3.957, 3.881, 9.854], [8.878, 2.031, 9.024], [9.21, 3.275, 3.754], [2.393, 4.257, 1.724], [6.365, 5.303, 10.302], [7.372, 4.193, 7.564], [9.139, 9.937, 7.632], [3.346, 7.81, 7.599], [7.048, 4.823, 4.977]]}}, "structure_relaxed_by_dft": {"cubic_cell_side_angstrom": 10.549, "positions_angstrom": {"Al": [[5.521, 8.416, 9.47], [1.262, 2.222, 10.165], [5.72, 0.545, 4.028], [6.658, 7.118, 3.523], [1.926, 1.762, 7.159], [3.927, 5.357, 4.075], [7.7, 1.855, 6.093], [9.843, 10.504, 0.413], [6.304, 7.255, 6.622], [0.884, 5.2, 10.164], [2.152, 9.931, 9.419], [4.641, 3.243, 5.719], [2.595, 4.843, 7.284], [4.591, 0.027, 1.047], [9.536, 6.097, 4.327], [1.509, 3.973, 4.7], [10.309, 3.715, 7.652], [4.782, 8.476, 4.79]], "N": [[7.886, 0.073, 6.681], [6.951, 5.515, 6.519], [7.714, 5.282, 0.765], [5.222, 10.298, 5.716], [7.238, 7.94, 2.037], [2.427, 3.58, 0.093], [6.382, 8.567, 7.864], [2.125, 0.543, 5.772], [6.172, 2.883, 6.87], [1.601, 5.673, 1.356], [8.306, 3.013, 2.308], [5.719, 10.245, 2.484], [7.821, 5.766, 3.879], [8.563, 2.802, 7.533], [2.333, 9.124, 7.727], [10.362, 6.424, 6.007], [1.934, 6.007, 4.131], [0.344, 6.644, 9.136], [9.352, 8.277, 8.055], [1.797, 2.815, 3.017], [8.421, 0.028, 1.629], [4.351, 1.82, 4.349], [0.516, 9.438, 10.175], [1.346, 8.595, 5.13], [3.791, 1.964, 6.985], [9.865, 1.671, 3.66], [3.152, 4.33, 5.587], [3.816, 4.162, 2.635]], "O": [[1.239, 4.434, 8.378], [0.006, 10.412, 7.008], [9.022, 7.852, 0.169], [8.09, 3.416, 5.034], [2.28, 6.604, 6.914], [4.421, 7.591, 6.329], [10.154, 4.184, 0.413], [10.307, 4.388, 4.108], [1.948, 1.157, 8.908], [1.911, 8.157, 2.446], [4.849, 6.882, 3.748], [1.36, 0.025, 3.04], [8.95, 0.355, 9.162], [5.549, 4.335, 4.567], [3.815, 1.499, 1.664], [6.577, 8.078, 5.029], [10.423, 2.477, 9.071], [4.9, 4.824, 0.225], [9.119, 5.132, 7.896], [6.457, 6.979, 10.197], [3.58, 9.86, 10.401], [6.695, 4.517, 8.97], [7.371, 1.166, 4.145], [6.143, 9.613, 0.13], [3.851, 4.626, 8.421], [0.841, 3.038, 6.327], [4.079, 7.474, 8.959], [0.414, 1.37, 1.031], [3.574, 9.462, 3.984], [4.778, 2.501, 9.514], [5.753, 0.53, 8.276], [10.225, 6.93, 2.983], [8.113, 2.644, 10.311]], "Si": [[3.786, 0.774, 5.678], [5.148, 2.001, 8.011], [8.638, 3.824, 0.833], [3.605, 2.476, 2.929], [10.226, 8.105, 9.611], [7.814, 7.005, 0.789], [0.741, 1.466, 2.738], [6.964, 9.567, 1.599], [1.402, 9.732, 6.422], [1.24, 6.692, 2.643], [1.356, 6.926, 5.489], [8.376, 1.272, 2.787], [9.903, 6.629, 7.68], [6.32, 10.053, 7.109], [2.024, 9.23, 3.644], [3.95, 3.873, 9.837], [8.851, 2.019, 9.022], [9.191, 3.28, 3.751], [2.399, 4.246, 1.711], [6.343, 5.315, 10.291], [7.388, 4.21, 7.56], [9.113, 9.918, 7.617], [3.33, 7.783, 7.584], [7.036, 4.817, 4.968]]}}, "run_times": ["melt and quench on the learned potential PET-MAD-S 1.6 (with VASP's single points, to correct its pressure), 6 runs (100 to 105 atoms): 6,186 to 6,363 s each on 4 vCPUs (AMD EPYC).", "r²SCAN+rVV10 relaxation in VASP, 6 runs (100 to 105 atoms): 227 to 292 s each on 16 vCPUs (AMD EPYC, Intel Xeon).", "r²SCAN response to a field in VASP, 4 runs (100 to 105 atoms): 391 to 761 s each on 16 vCPUs (AMD EPYC, Intel Xeon).", "r²SCAN+rVV10 force constants in VASP, 4 runs (100 to 105 atoms): 322 to 791 s each on 16 vCPUs (AMD EPYC).", "r²SCAN+rVV10 elastic constants in VASP, 6 runs (100 to 105 atoms): 452 to 882 s each on 16 vCPUs (AMD EPYC, Intel Xeon).", "HSE06 levels in VASP, 4 runs (100 to 105 atoms): 103 to 119 s each on 16 vCPUs (AMD EPYC, Intel Xeon).", "r²SCAN optical spectrum in VASP, 4 runs (100 to 105 atoms): 407 to 554 s each on 16 vCPUs (AMD EPYC, Intel Xeon)."]}